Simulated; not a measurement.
{"formula": "Fe2CoRuP2", "space_group": "Pmc2_1", "property": "magnetocrystalline anisotropy and orbital moments", "method": {"name": "r²SCAN with spin–orbit coupling, in the projected form, by second variation, summed by tetrahedra, without the spins' canting", "program": "dft", "known_error": "On 20 ferromagnetic metals in our tests, given their measured structures and orders, it had the measured easy direction for 16 and the anisotropy constant within a factor of two for 10, but another order can reverse its sign. r²SCAN has no unique form for spins that can tilt. On 60 random magnets with small cells, in the DFT code but with smearing, older PAW data and coarser k-meshes, the spin–orbit part in its multicollinear form, which we trust less, differed from the projected form's by a median of 21%, and had the other sign for 6."}, "notes": ["The anisotropy field is 2K/M, the magnetic hardness is √(K/μ₀M²), and the bound on the energy product is for a coercivity as large as that field.", "The anisotropy is for 0 K, and includes the dipolar energy. We haven't tested the orbital moments against measurements.", "An element's sites are numbered as they come in the structure.", "The remaining notes are on the crystal's structure and ground state.", "r²SCAN puts the magnetic metals Cr, Fe and Co too low in energy beside many of their compounds, so one that has been made can seem unstable, most of all where that element is among its competing phases.", "r²SCAN can give a metal moments that are too large, or that the real one lacks, and can choose the wrong order."], "values": {"anisotropy_constant_MJ_per_m3": 0.35, "anisotropy_energy_meV_per_magnetic_atom": 0.05, "easy_axis": "a", "hard_axis": "b", "direction_is_clear_of_the_k_point_error": true, "anisotropy_field_T": 1.2, "magnetic_hardness_parameter": 0.9, "bound_on_the_energy_product_kJ_per_m3": 108, "spin_magnetisation_T": 0.74, "orbital_moments_μB": {"spins along a": {"Fe1": 0.051, "Fe2": 0.014, "Co": 0.013, "Ru": 0.004}, "spins along c": {"Fe1": 0.049, "Fe2": 0.017, "Co": 0.013, "Ru": 0.013}}}, "structure": {"cell": {"a": 3.571, "b": 6.541, "c": 5.8}, "sites": [["Fe", "2a", 0, 0.0784, 0], ["Fe", "2b", 0.5, 0.1816, 0.3361], ["Co", "2a", 0, 0.315, 0.6204], ["Ru", "2b", 0.5, 0.4132, 0.9499], ["P", "2a", 0, 0.3689, 0.2438], ["P", "2b", 0.5, 0.1292, 0.7091]], "relaxed_in": "r²SCAN", "starting_structure": "a calculated one from the Open Quantum Materials Database"}, "ground_state": {"method": "r²SCAN", "program": "dft", "energy_above_hull_meV_per_atom": 18, "magnetic_order": "ferromagnetic"}, "notes_on_the_results": {"notes": ["Spin–orbit coupling is added to the collinear state by second variation. In r²SCAN the spin moments within atomic spheres are Fe1 2.66, Fe2 0.99, Co 0.64, Ru 0.26, P1 −0.05, P2 −0.03 μB. The magnetic atoms are taken to be those of Fe1, Fe2 and Co.", "The easiest direction is a. Spins along c cost 0.050 meV per magnetic atom more, and along b, the hardest, 0.094. The barrier between the first two is K = 0.353 MJ/m³, to within about 0.076 from the k-points and how they are summed.", "In meV per magnetic atom, the energy along c less that along a is made of +0.0363 from spin–orbit coupling in second variation with smearing, +0.0157 from removing the smearing and −0.0022 from the dipolar fields between the atoms (without a sample's shape). Half the change in each element's spin–orbit energy is Fe +0.0278, Co +0.0131, Ru −0.0092, P −0.0006. That splits what two elements cause together equally between them, and would add up to the first part if second order were exact.", "Orbital moments are means over a site's atoms, projected on orthogonalised (Löwdin) atomic orbitals, in second variation, and positive where parallel to the atom's spin.", "The dipolar part is summed over the spin density of the run without spin–orbit coupling. It leaves out each atom's field on itself, taking an atom to be all the points that lie nearest to it.", "In its projected form, r²SCAN sees the spin density only along the direction that is being tested, so a tilt of the spins away from that direction has no exchange field. Symmetry lets the spins cant when they lie along some of these directions. The projected form leaves out the energy of that canting, which can exceed the whole anisotropy, and reverse its sign.", "The finest k-mesh has 3,024 points. The directions' energies are summed on it by tetrahedra, which have no smearing but converge more slowly with the k-mesh. The density, the spin and orbital moments and the elements' shares have a Gaussian smearing of 0.1 eV. The PAW data and the cutoff, of 561 eV, are the defaults of the DFT code."]}, "run_times": {"this_property": ["r²SCAN single point (12 atoms, 378 k-points, spin-polarised): 32 s on 8 vCPUs (Intel Xeon).", "NumPy and SciPy, dipolar sum over the spin density: 4 s on 8 vCPUs (Intel Xeon).", "r²SCAN single point with force-theorem magnetic anisotropy, continued from the converged state (12 atoms, 378 k-points, 3,024-point k-mesh for the non-self-consistent bands, spin-polarised): 5.5 min on 8 vCPUs (Intel Xeon).", "Together these used 49 vCPU-minutes."]}}